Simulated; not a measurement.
{"material": "amorphous SiO₂/largely crystalline HfO₂ with an oxide layer of 75% Sr and 25% Mo", "family": "dipole layers between amorphous silica and largely crystalline hafnia", "design": {"dopant": "Sr", "codopant": "Mo", "share": 25}, "added_cations_1e14_per_cm2": {"Mo": 1.81, "Sr": 5.44}, "method": "Learned potentials made this structure. NEP89 quenched the two films, and PET-MAD relaxed them, and then, with every mass set to 25 u, melted the middle of the stack at 5000 K, held it at 3200 K for 4.5 ps, cooled it to 1400 K in 9 ps and then to 100 K, and relaxed it. r²SCAN at 500 eV (PAW, Γ point, dipole correction) then relaxed it for up to 12 steps, towards 0.12 eV/Å. Atoms tagged 0 stayed where the potentials put them, and those tagged 2 moved as one body. The undoped stacks' and crystalline oxides' values were calculated beforehand in the DFT code, with the same PAW files. A threshold shift is the vacuum step of a blank, which is the same stack with a layer of HfO₂, less this stack's.", "check_against_measurements": "This method missed its check: for six elements, differences between mean shifts were 0.32 V off, where 0.25 was allowed and predicting no change gives 0.44. That supports a large change's direction, and not its size. The other quantities are unchecked. No measured shift was compared for Mo. Measured with Sr alone, in other stacks: the most negative of five caps of unknown dose (Kirsch et al., Applied Physics Letters, 2008), whose shifts were 0.25 to 0.6 V in size (Sivasubramani et al., VLSI Symposium 2007).", "limits": "There is no silicon channel, gate metal or fixed charge, and the layer was put at the interface by hand. The potentials have no explicit long-range electrostatics. PET-MAD's energies favour large dipoles more than r²SCAN's do, so it probably exaggerates differences between layers. The slab's free faces can set its gap. The melt's height is fixed by an assumed volume for each oxide, which the added thickness mostly repeats.", "note": "This is one small glass. Its step scatters from glass to glass by 0.6 to 1.2 V, depending on the layer, so only the mean of many is a prediction. A state's shares are as the DFT code divides it among the atoms, and another division would give other shares.", "zero_of_the_shifts": "The blank only adds HfO₂ to HfO₂, which should shift nothing, yet its vacuum step lies 0.26 ± 0.05 V from that of the stack with no layer, for an unknown cause. So the zero of these shifts is unsure by about that much, and those from the blank were mostly more negative than the measured ones.", "threshold_shift_of_all_cells_V": {"mean": -0.851, "standard_error": 0.081, "cells": 127, "mean_from_the_stack_with_no_layer": -0.588}, "r2SCAN": {"vacuum_step_hafnia_less_silica_eV": -0.468, "slab_gap_eV": 1.686, "highest_filled_state_shares": {"O": 0.95, "Si": 0.0, "Hf": 0.05, "Mo": 0.0, "Sr": 0.0}, "lowest_empty_state_shares": {"O": 0.36, "Si": 0.01, "Hf": 0.02, "Mo": 0.61, "Sr": 0.01}, "threshold_shift_V": -1.032, "largest_force_left_eV_per_angstrom": 0.446, "dopants": {"Mo": {"effective_coordination_number": 4.16, "oxygen_bond_angstrom": 1.822, "share_of_its_oxygens_on_Si": 0.22, "share_of_its_oxygens_on_Hf": 0.56}, "Sr": {"effective_coordination_number": 5.37, "oxygen_bond_angstrom": 2.498, "share_of_its_oxygens_on_Si": 0.36, "share_of_its_oxygens_on_Hf": 0.64}}, "Si_O_Si_bridges": 43, "oxygens_on_one_Si": 10, "O_O_bonds": 0}, "structure_from_the_learned_potentials": {"cell_angstrom": [10.5, 10.5, 30.0], "elements": "O Si O O O O Si O O O Si O O O Si O O Si O Si O Si O O O Si O Si Si O Si Si O O O O Si O O O O O Si O O O O O Si Si Si Si O O O O O O O O Si O O Si Si Si O O Si O Si O O Hf O Hf Hf Hf Hf O Hf O Hf Hf O O Hf O Hf O Hf O Hf O O Hf O O O Hf O Hf O O O O O O O O O O Hf O O O O O O O O O O O Hf Hf Hf O Hf O O Hf O O O O Hf O Hf O Hf O O O O Mo O Sr Sr Mo O O O O O Sr O O O Sr O Sr O Sr", "tags": "01010000100110100100010101110100001000111101111011010101101111101001001111221122122112121211222211111221222112212122211112221221111212111222212111111111111111111111", "positions_angstrom": [[2.121, 7.28, 5.48], [6.504, 9.433, 9.957], [10.264, 1.556, 8.215], [3.123, 9.168, 14.988], [2.691, 8.242, 7.97], [8.355, 8.876, 7.035], [4.831, 10.38, 6.364], [0.05, 10.174, 6.255], [9.693, 3.318, 12.384], [6.27, 8.581, 8.603], [0.687, 0.964, 6.992], [1.719, 7.966, 12.886], [9.898, 10.199, 11.853], [10.127, 7.461, 5.852], [0.919, 7.171, 11.65], [0.096, 8.623, 8.267], [5.405, 4.219, 6.63], [5.014, 4.661, 10.21], [1.073, 3.748, 7.82], [0.381, 2.865, 8.975], [3.674, 9.359, 5.786], [8.78, 3.516, 11.04], [3.021, 3.514, 5.957], [8.1, 8.907, 13.384], [0.8, 4.905, 5.496], [4.991, 7.02, 15.83], [3.15, 10.1, 12.434], [2.299, 9.327, 13.602], [0.868, 6.426, 6.064], [6.618, 0.56, 9.669], [1.425, 3.586, 6.245], [3.498, 0.993, 8.587], [4.831, 1.484, 5.89], [4.603, 10.494, 7.957], [7.782, 8.881, 10.764], [6.742, 6.724, 6.873], [9.913, 8.779, 6.805], [4.023, 2.496, 8.189], [3.326, 0.714, 10.16], [2.425, 3.429, 12.627], [7.45, 6.44, 13.3], [5.678, 3.176, 10.07], [6.857, 8.356, 7.117], [3.403, 4.67, 10.393], [7.251, 3.914, 13.429], [9.535, 3.512, 9.628], [5.584, 5.281, 11.64], [1.055, 6.288, 7.683], [7.024, 5.216, 12.396], [6.333, 1.816, 10.67], [1.317, 7.613, 8.573], [7.416, 7.729, 14.316], [0.813, 2.128, 5.842], [1.246, 5.553, 11.75], [2.126, 0.716, 7.734], [9.857, 7.543, 11.809], [5.3, 1.214, 11.797], [6.137, 9.443, 6.121], [1.386, 3.01, 10.278], [1.491, 7.526, 10.17], [4.253, 0.038, 11.355], [7.776, 2.258, 11.205], [5.744, 5.697, 16.332], [5.452, 5.758, 7.244], [8.943, 8.955, 11.94], [3.242, 7.932, 6.452], [4.287, 6.706, 6.637], [5.123, 9.281, 10.84], [4.372, 2.923, 6.646], [5.309, 5.519, 8.85], [2.132, 4.199, 11.282], [8.258, 7.687, 15.674], [0.646, 1.923, 20.399], [0.81, 5.712, 18.88], [2.617, 3.287, 22.498], [4.368, 4.702, 22.984], [2.591, 8.144, 20.425], [9.593, 3.256, 20.402], [4.367, 9.949, 22.998], [6.122, 5.814, 22.704], [6.164, 8.273, 20.479], [9.616, 3.284, 22.502], [0.867, 4.699, 22.984], [0.985, 0.378, 19.041], [3.38, 6.66, 15.598], [2.617, 0.562, 22.702], [9.576, 8.221, 20.212], [4.366, 8.575, 24.47], [10.428, 3.333, 16.852], [7.863, 3.326, 24.457], [4.407, 0.17, 19.038], [1.424, 10.01, 16.85], [9.618, 2.033, 24.086], [2.616, 8.536, 22.514], [4.364, 3.33, 24.455], [0.868, 9.947, 22.998], [8.069, 1.978, 20.133], [7.736, 7.223, 19.983], [0.813, 4.487, 20.822], [2.78, 8.332, 16.938], [4.378, 4.003, 20.729], [7.869, 4.699, 22.988], [0.867, 6.134, 24.515], [7.858, 9.649, 20.893], [4.368, 0.89, 24.515], [6.114, 3.289, 22.5], [6.115, 8.537, 22.515], [0.93, 9.656, 20.756], [7.707, 0.789, 17.152], [0.868, 0.889, 24.516], [0.87, 3.328, 24.455], [2.326, 6.999, 18.374], [2.618, 7.28, 24.094], [6.401, 4.228, 18.592], [7.873, 6.133, 24.518], [9.617, 0.556, 22.707], [6.119, 0.562, 22.704], [0.888, 7.085, 20.562], [9.916, 7.13, 18.524], [5.757, 1.636, 19.167], [9.571, 9.822, 18.874], [9.619, 5.812, 22.7], [9.616, 8.533, 22.513], [4.367, 6.135, 24.514], [6.314, 3.3, 20.284], [7.866, 9.947, 23.0], [6.118, 2.037, 24.085], [9.728, 4.241, 18.62], [2.448, 3.153, 20.365], [7.922, 4.424, 20.927], [10.415, 1.638, 17.863], [2.618, 2.038, 24.084], [4.424, 7.208, 20.327], [2.616, 5.814, 22.699], [0.067, 3.229, 14.682], [2.363, 4.261, 18.778], [7.741, 0.335, 19.034], [7.868, 0.888, 24.52], [9.619, 7.28, 24.094], [0.868, 8.575, 24.47], [6.119, 7.282, 24.095], [0.817, 5.087, 16.773], [7.863, 8.574, 24.471], [2.734, 9.404, 18.827], [1.292, 0.006, 14.197], [2.662, 0.796, 15.706], [5.801, 7.836, 14.657], [6.254, 2.612, 16.763], [2.209, 4.699, 14.7], [8.809, 3.098, 14.175], [1.854, 2.319, 16.185], [8.056, 4.949, 11.17], [8.485, 3.668, 15.956], [2.858, 1.448, 19.364], [4.353, 9.794, 20.88], [0.923, 1.411, 12.253], [6.146, 9.524, 18.896], [3.712, 1.397, 14.494], [3.966, 0.492, 16.976], [4.371, 5.568, 18.515], [4.733, 8.035, 17.139], [7.953, 6.044, 17.59], [8.479, 1.44, 14.295], [9.406, 9.92, 16.024]]}, "structure_after_r2SCAN": {"cell_angstrom": [10.5, 10.5, 30.0], "elements": "O Si O O O O Si O O O Si O O O Si O O Si O Si O Si O O O Si O Si Si O Si Si O O O O Si O O O O O Si O O O O O Si Si Si Si O O O O O O O O Si O O Si Si Si O O Si O Si O O Hf O Hf Hf Hf Hf O Hf O Hf Hf O O Hf O Hf O Hf O Hf O O Hf O O O Hf O Hf O O O O O O O O O O Hf O O O O O O O O O O O Hf Hf Hf O Hf O O Hf O O O O Hf O Hf O Hf O O O O Mo O Sr Sr Mo O O O O O Sr O O O Sr O Sr O Sr", "tags": "01010000100110100100010101110100001000111101111011010101101111101001001111221122122112121211222211111221222112212122211112221221111212111222212111111111111111111111", "positions_angstrom": [[2.121, 7.28, 5.48], [6.511, 9.432, 9.947], [10.264, 1.556, 8.215], [3.233, 8.855, 14.767], [2.691, 8.242, 7.97], [8.355, 8.876, 7.035], [4.831, 10.38, 6.364], [0.05, 10.174, 6.255], [9.655, 3.217, 12.38], [6.27, 8.581, 8.603], [0.687, 0.964, 6.992], [1.735, 7.641, 12.805], [9.942, 10.229, 11.742], [10.127, 7.461, 5.852], [0.862, 7.031, 11.534], [0.096, 8.623, 8.267], [5.405, 4.219, 6.63], [4.96, 4.639, 10.186], [1.073, 3.748, 7.82], [0.381, 2.865, 8.975], [3.674, 9.359, 5.786], [8.772, 3.463, 11.025], [3.021, 3.514, 5.957], [8.284, 8.904, 13.364], [0.8, 4.905, 5.496], [5.296, 7.042, 15.875], [3.096, 9.864, 12.265], [2.32, 9.022, 13.431], [0.868, 6.426, 6.064], [6.571, 0.555, 9.652], [1.425, 3.586, 6.245], [3.498, 0.993, 8.587], [4.831, 1.484, 5.89], [4.603, 10.494, 7.957], [7.796, 8.916, 10.75], [6.742, 6.724, 6.873], [9.913, 8.779, 6.805], [4.023, 2.496, 8.189], [3.339, 0.693, 10.15], [2.373, 3.5, 12.617], [7.405, 6.545, 13.012], [5.596, 3.139, 10.085], [6.857, 8.356, 7.117], [3.352, 4.656, 10.354], [7.271, 3.989, 13.395], [9.543, 3.495, 9.626], [5.547, 5.246, 11.599], [1.055, 6.288, 7.683], [7.018, 5.203, 12.29], [6.274, 1.79, 10.671], [1.317, 7.613, 8.573], [7.641, 7.628, 14.196], [0.813, 2.128, 5.842], [1.018, 5.41, 11.442], [2.126, 0.716, 7.734], [9.847, 7.543, 11.69], [5.267, 1.136, 11.802], [6.137, 9.443, 6.121], [1.401, 2.906, 10.261], [1.529, 7.527, 10.149], [4.242, -0.052, 11.313], [7.722, 2.238, 11.182], [6.138, 5.893, 16.568], [5.452, 5.758, 7.244], [9.007, 8.977, 11.857], [3.242, 7.932, 6.452], [4.287, 6.706, 6.637], [5.142, 9.214, 10.816], [4.372, 2.923, 6.646], [5.309, 5.519, 8.85], [2.065, 4.156, 11.209], [8.651, 7.318, 15.382], [1.164, 1.156, 20.342], [1.219, 4.991, 18.614], [3.031, 2.465, 22.117], [4.782, 3.879, 22.603], [3.011, 7.376, 20.078], [10.03, 2.438, 19.961], [4.781, 9.126, 22.616], [6.536, 4.991, 22.323], [6.618, 7.479, 20.1], [10.03, 2.461, 22.121], [1.281, 3.876, 22.603], [1.324, -0.244, 18.91], [3.806, 6.382, 15.496], [3.031, -0.261, 22.32], [10.03, 7.536, 19.88], [4.78, 7.752, 24.088], [10.558, 2.724, 16.627], [8.277, 2.504, 24.076], [4.784, -0.731, 18.546], [1.643, 9.59, 16.649], [10.032, 1.21, 23.705], [3.03, 7.713, 22.133], [4.778, 2.507, 24.074], [1.282, 9.125, 22.616], [8.438, 1.165, 19.904], [8.224, 6.456, 19.644], [1.225, 3.71, 20.424], [2.77, 7.788, 16.731], [4.796, 3.229, 20.363], [8.283, 3.877, 22.606], [1.281, 5.311, 24.134], [8.262, 8.866, 20.522], [4.782, 0.068, 24.133], [6.528, 2.467, 22.119], [6.529, 7.714, 22.133], [1.27, 8.875, 20.468], [8.193, 0.192, 16.856], [1.282, 0.067, 24.135], [1.284, 2.505, 24.074], [2.776, 6.292, 18.089], [3.032, 6.458, 23.712], [6.728, 3.36, 18.186], [8.287, 5.311, 24.137], [10.031, -0.266, 22.325], [6.533, -0.261, 22.323], [1.296, 6.313, 20.262], [10.487, 6.6, 18.118], [6.149, 0.732, 18.832], [9.983, 9.192, 18.584], [10.033, 4.989, 22.319], [10.03, 7.71, 22.132], [4.781, 5.312, 24.132], [6.735, 2.467, 19.916], [8.28, 9.124, 22.618], [6.532, 1.215, 23.704], [10.011, 3.767, 18.358], [2.896, 2.389, 19.991], [8.326, 3.594, 20.532], [10.613, 1.29, 18.068], [3.032, 1.215, 23.702], [4.851, 6.447, 19.979], [3.03, 4.991, 22.318], [-0.156, 2.198, 14.54], [2.752, 3.555, 18.39], [8.115, -0.399, 18.725], [8.282, 0.066, 24.138], [10.033, 6.457, 23.712], [1.282, 7.752, 24.088], [6.533, 6.46, 23.714], [1.038, 4.407, 16.413], [8.277, 7.751, 24.09], [2.875, 8.749, 18.562], [1.266, -0.409, 14.06], [2.842, 0.365, 15.528], [6.109, 7.891, 14.75], [6.527, 1.712, 16.436], [2.779, 4.129, 14.838], [8.648, 2.804, 14.06], [1.899, 1.767, 16.122], [8.035, 4.892, 11.072], [8.58, 3.379, 15.806], [3.292, 0.692, 19.009], [4.749, 8.982, 20.428], [1.018, 1.336, 12.363], [6.62, 8.694, 18.495], [3.498, 1.202, 14.157], [4.291, 0.255, 16.58], [4.812, 4.796, 18.295], [4.703, 8.181, 16.962], [8.412, 5.563, 17.271], [7.749, 1.367, 14.106], [9.794, 9.469, 15.631]]}, "run_times": ["melt and quench of 2 cells with the learned potential PET-MAD, 64 runs (164 atoms): 2,013 to 4,847 s each on 4 vCPUs (AMD EPYC, Intel Xeon).", "r²SCAN relaxation, 128 runs (164 atoms): 104 to 1,006 s each on 16 vCPUs (AMD EPYC, Intel Xeon).", "HSE06 single point, 4 runs (164 atoms): 482 to 941 s each on 16 vCPUs (AMD EPYC, Intel Xeon)."]}